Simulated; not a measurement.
{"property": "core-level binding energies and their shifts (XPS)", "surface": "hydroxylated β-Ga₂O₃(010), with 5.8 terminal OH and 5.8 bridging OH per nm²", "species": "MeOH (methanol), adsorbed whole. Its O is bonded to 1 Ga of the surface. It donates 1 hydrogen bond.", "structure_from": "r²SCAN+rVV10 in our DFT code relaxed it, after a search with a learned potential. It's the lowest structure found in which the adsorbate stays whole, and its reactions, which may lead lower, weren't searched for. In that functional it lies at -1.10 eV from the clean slab and the free adsorbate.", "series": ["Core levels after adsorption of water and the alcohols, ROH, on hydroxylated β-Ga₂O₃(010), with 5.8 terminal OH and 5.8 bridging OH per nm², changing the group R", "Core levels after adsorption of MeOH on hydroxylated crystalline oxides, changing the oxide", "Core levels after adsorption of MeOH on β-Ga₂O₃(010), changing how the surface is ended"], "slab": "The slab was cut from the bulk crystal, with 6 planes, of which the lowest 2 are held. Water was split on it, at places that were sought with the learned potential PET-MAD and ranked in r²SCAN+rVV10. Its back has the same ending, which is held too. Here its cell has 36 H, 89 O, 48 Ga and C in all, on 1.37 nm², which makes 0.73 of the added species per nm². The clean face is metastable, as a rearranged form of a slab of 168 atoms lies about 0.9 eV lower in r²SCAN+rVV10.", "definition": "A binding energy is the energy that takes one electron out of that atom's core shell, with the other electrons relaxed and the nuclei held, as in the main line of an X-ray photoelectron spectrum (XPS). It counts from the clean face's vacuum level, with the substrate's own lines held where they are on the clean face, as spectra are aligned in practice. A measured spectrum counts from the sample's Fermi level, and so lies several eV lower, so it's the distances between the lines here, the substrate's included, that compare with one. A shift is this line less the other, so that a positive one is a higher binding energy. Its initial-state part is the change in the depth of the shell's Kohn–Sham level without a hole, and its final-state part is the rest, which is negative where the hole is better screened. Satellites, multiplets and vibrations are left out.", "method": "Plane-wave PAW DFT in VASP 6.6.1, in r²SCAN, HSE06 and PBEsol, all on that one structure, with a cutoff of 450 eV, real-space projectors, Gaussian smearing of 0.05 eV, the Γ point, and the Coulomb kernel cut off across the vacuum. The PAW files are H, O, Ga_d and C. Each energy is the difference of two self-consistent total energies, with and without the hole (ΔSCF). The hole is spherical and has no spin, and the rest of the core is frozen. The runs have no spin. The electron leaves the slab. Our own classical correction turns the thin slab, with a hole in every cell, into a thick solid with one hole. It treats the hole as a charge in a layered dielectric (after Komsa and Pasquarello, Phys. Rev. Lett. 110, 095505, 2013), whose permittivity is the slab's own answer to a field in r²SCAN. With a hole the bands' fillings are held, with few or no empty bands, so VASP's warnings of too few bands and of their order are expected. The energy is minimised until a step gains under 3 meV, or for at most 16 steps (twice, if those still gain over 30), in PBEsol from the ground state's orbitals, and then in each other functional from the last one's. That aims at the state which grows out of the ground state, though where the hole pulls an empty level down, electrons can drift into it. Charges are Bader's, from critic2, and count the hole's own. They're only a rough guide to a shift, since a hole makes its atom's basin swell, and the border between two atoms of one element moves easily. So a species' gain of Bader electrons overstates what the hole draws from the slab, most of all where its atom is bonded to the surface. A bond here is a distance within about 0.4 Å of the sum of two covalent radii.", "scale": "The calculation gives only differences, so each functional is made to match one measured line of each element, which no shift depends on: O 1s at 539.9 eV in H2O gas (as given by Ozaki et al., 2016); C 1s at 290.84 eV in CH4 gas (as given by Wang and Chong, 2025); Ga 2p3/2 at 1116.4 eV from the Fermi level in gallium (as given by the X-Ray Data Booklet), with HSE06 made to match r²SCAN on GaMe3 gas instead. ", "known_errors": "Our lab check was on OH, water and small molecules on oxides, half of them on TiO₂. r²SCAN missed 14 measured shifts between two lines of one element in one sample by 0.30 eV on average, or 11% of their mean size (HSE06 by 0.31 eV and PBEsol by 0.29 eV), and by 1.1 at most, and had the right sign in 14 of the 14 of 0.2 eV or more. It missed 4 distances between lines of unlike elements by 0.34 eV on average, or 0.16% (HSE06 by 0.26 eV and PBEsol by 0.53 eV), and by 0.5 at most. That met our own marks. It had no case like this one, with such a species on this sort of substrate, so these values' errors may be larger. The scale of Ga is set in a metallic crystal, and carries over to other materials less well. On such scales r²SCAN's binding energies of gases were off from measurements by -0.1 to +0.1 eV for Sn, -1.2 to -0.3 eV for Ti, -1.1 to -0.3 eV for Cr, +0.3 to +0.4 eV for Fe and +0.2 to +0.9 eV for Co (at most 0.3%), and no other element was tested. A distance between such a line and another element's has that error too, and shifts between like compounds should be surer. On the molecules by which we chose the PAW files, r²SCAN's shifts differed on average from those of all-electron PySCF, whose whole core relaxes, by 0.03 eV for O (2%; 8 molecules; 0.05 eV in the final-state part alone), 0.05 eV for C (1%; 10 molecules; 0.03 eV in the final-state part alone) and 0.04 eV for Ga (2%; 4 molecules; 0.29 eV in the final-state part alone). In tests on a few insulators and semiconductors, a line moved by 0.03 eV on average and 0.16 at most with the holes twice as far apart, at the same coverage (21 holes, in PBEsol); by 0.03 eV on average and 0.10 at most with a thicker slab (9 holes, in PBEsol); by 0.01 eV on average and 0.08 at most with a finer k-mesh (15 holes, in PBEsol); by 0.03 eV on average and 0.13 at most with a cutoff of 600 eV and exact projectors (9 holes, in r²SCAN). Between our thin slabs of one compound, the distance of the substrate's own lines from each other varies by up to about 0.4 eV (0.7 in SrTiO₃). No shift of a surface species from a free molecule was checked against measurements, and such a one also has the error of the face's vacuum level. The lines are for this coverage, and include the field of the species in the other cells. In three PBEsol tests outside metals, a quarter of the coverage moved a line by 0.14 to 0.37 eV, or 14 to 27% of the species' change to the vacuum level. A line also depends on its structure: bonds 0.02 Å shorter moved one molecule's Hf 4f by 0.22 eV.", "substrate": {"about": "Its own lines are of a hole on one atom near the clean slab's middle, which is only 6 Å under its outermost atoms, moved by their initial-state shifts to the mean of that element's atoms there.", "binding_energy_eV": {"Ga 2p3/2": {"r²SCAN": 1122.49, "HSE06": 1122.66, "PBEsol": 1122.23}, "O 1s": {"r²SCAN": 535.74, "HSE06": 535.76, "PBEsol": 535.77}}, "standard_deviation_of_those_atoms'_levels_in_r²SCAN_eV": {"Ga": 0.1, "O": 0.19}, "electronic_permittivity_in_the_slab's_middle_in_r²SCAN": 3.8, "change_of_the_vacuum_level_from_the_clean_face's_in_r²SCAN_eV": -0.29}, "lines": [{"line": "O 1s", "atom": "O1", "which_is": "O in MeOH, bonded to H and C, and to Ga of the surface", "atoms_like_it_with_itself": 1, "bond_lengths_ang": {"H": [0.98], "C": [1.44], "surface Ga": [2.13]}, "hydrogen_bonds": ["donated to O, 2.24 Å from the H", "donated to O, 2.12 Å from the H"], "height_over_the_clean_face's_outermost_heavy_atom_ang": -0.2, "binding_energy_eV": {"r²SCAN": 538.7, "HSE06": 538.72, "PBEsol": 538.62}, "shifts": [{"from": "the substrate's own line", "eV": {"r²SCAN": 2.96, "HSE06": 2.97, "PBEsol": 2.85}, "initial-state_part_in_r²SCAN_eV": 1.59, "final-state_part_in_r²SCAN_eV": 1.37}, {"from": "free MeOH's O bonded to H and C", "eV": {"r²SCAN": -0.41, "HSE06": -0.38, "PBEsol": -0.56}, "initial-state_part_in_r²SCAN_eV": 1.54, "final-state_part_in_r²SCAN_eV": -1.95}], "in_r²SCAN": {"bader_charge_without_and_with_the_hole_e": [-1.25, null], "species'_gain_of_bader_electrons_with_the_hole": 0.17, "correction_for_the_hole's_images_already_included_eV": 2.53}}, {"line": "C 1s", "atom": "C2", "which_is": "C in MeOH, bonded to 3 H and O", "atoms_like_it_with_itself": 1, "bond_lengths_ang": {"H": [1.09, 1.09, 1.09], "O": [1.44]}, "height_over_the_clean_face's_outermost_heavy_atom_ang": 0.8, "binding_energy_eV": {"r²SCAN": 291.93, "HSE06": 292.0, "PBEsol": 291.78}, "shifts": [{"from": "free MeOH's C bonded to 3 H and O", "eV": {"r²SCAN": -0.57, "HSE06": -0.52, "PBEsol": -0.7}, "initial-state_part_in_r²SCAN_eV": 0.81, "final-state_part_in_r²SCAN_eV": -1.38}], "in_r²SCAN": {"bader_charge_without_and_with_the_hole_e": [0.45, -0.61], "species'_gain_of_bader_electrons_with_the_hole": 0.13, "correction_for_the_hole's_images_already_included_eV": 2.66}}, {"line": "Ga 2p3/2", "atom": "Ga3", "which_is": "surface Ga bonded to 5 O, and to O of the species", "atoms_like_it_with_itself": 1, "bond_lengths_ang": {"O": [1.91, 1.91, 1.95, 1.97, 2.08], "species O": [2.13]}, "height_over_the_clean_face's_outermost_heavy_atom_ang": -1.8, "binding_energy_eV": {"r²SCAN": 1122.58, "HSE06": 1122.75, "PBEsol": 1122.32}, "shifts": [{"from": "the substrate's own line", "eV": {"r²SCAN": 0.09, "HSE06": 0.09, "PBEsol": 0.1}, "initial-state_part_in_r²SCAN_eV": -0.17, "final-state_part_in_r²SCAN_eV": 0.26}], "in_r²SCAN": {"bader_charge_without_and_with_the_hole_e": [2.01, 2.42], "correction_for_the_hole's_images_already_included_eV": 2.33}}], "agreement_of_the_functionals": {"shifts_whose_sign_they_agree_on": 3, "shifts_whose_sign_they_disagree_on": 0, "other_shifts_within_0.1_eV_of_zero_in_one_or_more": 1, "their_mean_span": "0.12 eV, or 12% of the shifts' mean size"}, "clean_face's_top_atoms'_binding_energies_in_r²SCAN_eV": ["O bonded to H and Ga, 0.2 Å deep: 536.30", "O bonded to H and Ga, 0.6 Å deep: 536.90", "Ga bonded to 4 O, 1.6 Å deep: 1122.52", "O bonded to H and 2 Ga, 1.7 Å deep: 536.92", "Ga bonded to 5 O, 1.9 Å deep: 1122.60", "Ga bonded to 6 O, 3.2 Å deep: 1122.49", "O bonded to 3 Ga, 1.9 Å deep: 535.66", "O bonded to 4 Ga, 3.3 Å deep: 535.92", "Ga bonded to 4 O, 3.4 Å deep: 1122.70"], "structure": {"about": "In Å, with z along the outward normal. The atoms with lines are numbered, and the rest of the species and the slab's nearest atoms follow.", "cell_ang": [[11.595, 0.0, 0.0], [-2.913, 11.854, 0.0], [0.0, 0.0, 24.0]], "atoms": ["O1 0.00 0.00 0.00", "C2 -0.06 1.03 1.00", "Ga3 1.43 0.03 -1.58", "H -0.62 1.89 0.65", "H -0.51 0.62 1.91", "H 0.97 1.33 1.21", "H -0.91 -0.27 -0.24", "O 1.17 -1.86 -1.67", "O 2.92 0.06 -0.37", "O 2.58 0.06 -3.14", "O 1.23 1.99 -1.55", "O -0.02 -0.06 -3.07", "O -2.99 0.18 -0.27", "H -2.09 1.51 -0.95", "H -0.93 -2.43 -0.80", "O -1.50 -2.03 -1.50", "H 2.71 -0.16 0.54", "O -1.57 1.99 -1.64", "H 1.76 2.50 -0.87", "H -3.38 0.47 0.56", "H 3.80 1.52 -0.87", "H 4.05 -1.17 -1.06", "O -2.97 3.56 -0.20", "Ga -0.20 -2.08 -3.02", "Ga 1.35 0.09 -4.63", "Ga -1.57 0.91 -3.15", "Ga 2.60 -2.95 -1.44", "O 2.83 3.60 -0.18", "Ga 4.19 0.91 -3.11", "Ga 1.17 3.01 -3.09", "Ga -1.94 3.89 -1.72"]}, "run_times": ["the ground state of a slab in VASP, in PBEsol and then r²SCAN and then HSE06, with its answer to a field (174 atoms): 3,657 s on 16 vCPUs (AMD EPYC).", "a core hole of a slab in VASP, in PBEsol and then r²SCAN and then HSE06, 3 runs (174 atoms): 2,754 to 3,889 s each on 16 vCPUs (AMD EPYC, Intel Xeon)."]}